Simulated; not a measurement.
{"formula": "Bi14O16(SeO4)5", "space_group": "C2", "property": "point defect", "of": {"defect": "S on O's site", "site": ["O", "4c", 0.232, 0.2197, 0.3066]}, "method": {"name": "r²SCAN supercell at one k-point, searched from several starting structures in PBEsol, corrected for its size, and set against HSE06's band edges", "program": "VASP 6.6.1, with our DFT code for the band edges and the permittivity, and pydefect 0.10.1 for the correction", "known_error": "This sort of defect wasn't checked systematically, but donors' levels deeper than 0.1 eV were 0.4 eV from measured ones on average, and anion vacancies' 0.6 eV; formation energies were 0.5 eV off for Schottky and Frenkel pairs, nearly all in halides, and a like calculation of neutral oxygen vacancies was 0.8 eV off."}, "notes": ["Charges from +4 to −2 were calculated, in a supercell of 110 atoms whose images lie 10.1 Å apart. There, at one mean-value k-point, away from Γ, VASP relaxed 29 defect structures with PBEsol, and then, with r²SCAN, the best at each charge that the defect held. A relaxation stops, often at its first step in the second functional, once it is predicted to gain under 4 meV more in the first or 8 meV in the second, and that gain is counted. One that runs out of steps may have up to 50 meV left. The size correction (after Kumagai and Oba) uses a static permittivity of 22 to 47 by axis. Of three sites it is on the one that is lowest at a charge of 0, by 0.09 and 0.28 eV in PBEsol. Its other charges were started only there, and on another site its levels may differ. Of the 19 sites that O has, only three were calculated.", "The band edges are HSE06's, by our DFT code, 3.9 eV apart. Aligned by the mean electrostatic potential, HSE06's valence-band top lies 0.54 eV below r²SCAN's, and its conduction-band bottom 0.29 eV above r²SCAN's, whose gap is 3.03 eV with the supercell's settings. These values leave out spin–orbit coupling, which narrows the ground state's gap by 0.38 eV. Unless it is said below, a deep level stays put while those edges move, so its depth changes by that edge's shift.", "The remaining notes are on the crystal's structure and ground state.", "With spin–orbit coupling a gap in r²SCAN is usually too narrow, so it needn't be nearer the real one than the gap without."], "caution": "Some of these results are doubtful; see the notes after them.", "values": {"stable_charges": null, "transition_levels": null, "formation_energy_with_fermi_level_at_valence_band_top_eV": null, "formation_energy_with_fermi_level_in_mid_gap_eV": null}, "structure": {"cell": {"a": 35.095, "b": 5.72, "c": 8.316, "beta": 101.44}, "sites": [["Bi", "4c", 0.0262, 0.0028, 0.3217], ["Bi", "4c", 0.0513, 0.499, 0.6129], ["Bi", "4c", 0.1021, 0.4945, 0.2621], ["Bi", "4c", 0.1314, 0.9895, 0.5538], ["Bi", "4c", 0.1788, 0.0031, 0.2172], ["Bi", "4c", 0.2107, 0.5707, 0.5323], ["Bi", "4c", 0.2441, 0, 0.8178], ["Se", "2a", 0, 0.4949, 0], ["Se", "4c", 0.0796, 0.0038, 0.938], ["Se", "4c", 0.1682, 0.5238, 0.893], ["O", "2b", 0, 0.2317, 0.5], ["O", "2b", 0, 0.7249, 0.5], ["O", "4c", 0.0132, 0.3366, 0.8538], ["O", "4c", 0.0356, 0.6575, 0.1016], ["O", "4c", 0.0443, 0.8658, 0.8116], ["O", "4c", 0.0669, 0.1319, 0.0991], ["O", "4c", 0.0732, 0.2731, 0.4307], ["O", "4c", 0.0778, 0.7592, 0.4444], ["O", "4c", 0.0967, 0.1939, 0.823], ["O", "4c", 0.1139, 0.8183, 0.0203], ["O", "4c", 0.1344, 0.5819, 0.7304], ["O", "4c", 0.1479, 0.2227, 0.3695], ["O", "4c", 0.1519, 0.7395, 0.3828], ["O", "4c", 0.1575, 0.4089, 0.0602], ["O", "4c", 0.1938, 0.7643, 0.9525], ["O", "4c", 0.1997, 0.9244, 0.6181], ["O", "4c", 0.1992, 0.3426, 0.8296], ["O", "4c", 0.2295, 0.7376, 0.3308], ["O", "4c", 0.232, 0.2197, 0.3066]], "relaxed_in": "r²SCAN", "starting_structure": "a guess, made by putting other elements into another crystal's structure, and relaxing or resizing it with learned potentials"}, "ground_state": {"method": "r²SCAN", "program": "our DFT code", "energy_above_hull_meV_per_atom": 0, "magnetic_order": "none"}, "notes_on_the_results": {"notes": ["The defect's levels aren't settled, since at a charge of +4 a run didn't finish or didn't settle.", "The study goes on without counting those runs of the defect, so none of the numbers below is settled. As the Fermi level rises through the gap, the defect's charge goes from +4 to +3, then +2, then 0, then −2. (+4/+3) lies 0.73 eV above the valence-band top and 3.13 eV below the conduction-band bottom. (+3/+2) lies 1.05 eV above the valence-band top and 2.81 eV below the conduction-band bottom. (+2/0) lies 1.56 eV above the valence-band top and 2.30 eV below the conduction-band bottom. It takes more than one electron at once (negative U), and there the charge +1 lies 0.52 eV higher with its hole self-trapped (and its self-interaction taken out). (0/−2) lies 1.91 eV above the valence-band top and 1.95 eV below the conduction-band bottom. It takes more than one electron at once (negative U), and there the charge −1 lies 0.40 eV higher.", "At a charge of 0, it has 1 O at 1.67 Å, where O had 3 Bi at 2.16 to 2.34 Å and 1 O at 2.63 Å (of which 3 Bi are now 2.61 to 3.31 Å away and 1 O is now 3.30 Å away), and lies 1.1 Å off the site, and one O atom has moved 2.4 Å towards the defect's site. At a charge of +2, it has 1 O at 1.66 Å, where O had 3 Bi at 2.16 to 2.34 Å and 1 O at 2.63 Å (of which 3 Bi are now 2.62 to 3.02 Å away and 1 O is now 3.33 Å away), and lies 1.1 Å off the site, and one Bi atom has moved 0.9 Å away from the defect's site. At a charge of −2, it has 3 Bi at 2.56 to 2.76 Å and 2 O at 2.88 to 2.91 Å, where O had 3 Bi at 2.16 to 2.34 Å and 2 O at 2.63 to 2.77 Å, and lies 0.5 Å off the site, and one O atom has moved 1.9 Å towards the defect's site. At a charge of +3, with one unpaired electron and 79% of the atoms' spin on one S and one O, it has 1 O at 1.61 Å, where O had 3 Bi at 2.16 to 2.34 Å and 1 O at 2.63 Å (of which 3 Bi are now 2.60 to 3.06 Å away), and lies 0.5 Å off the site, and 2 Bi atoms have moved 0.8 Å away from the defect's site. At a charge of +4, with two unpaired electrons and 39% of the atoms' spin on one S, it has 1 O at 1.58 Å, where O had 3 Bi at 2.16 to 2.34 Å and 1 O at 2.63 Å (of which 3 Bi are now 2.79 to 3.34 Å away), and lies 1.0 Å off the site, and one O atom has moved 1.8 Å towards the defect's site.", "Formation energy, not settled: 7.77 eV with the Fermi level in mid-gap (2.90 eV at the valence-band top and 3.91 eV at the conduction-band bottom), with chemical potentials, counted from the elements at 0 K, of −5.48 eV for S and −0.29 eV for O, in equilibrium with solid Bi₁₀O₁₂(SeO₄)₃ (structure by analogy), solid Bi₂O₂(SO₄) from OQMD and solid Bi₂O₂(SeO₃) from the Materials Project. By these energies the crystal can't form from O₂ at 1000 K and 1 bar (−1.10 eV for O), so the growth that needs the least of that gas is taken, whether or not it is the best.", "At a charge of −1 the defect can capture a hole from the valence-band top, which frees 2.31 eV. Its luminescence isn't settled, since its levels aren't, so these numbers are only for information. The atoms then move, by 12.3 amu^½ Å in mass-weighted distance, and give 1.46 eV to phonons, so the emission peaks at 0.85 eV. Of that relaxation, 0.21 eV is the correction for the cell's size, mostly for the ions' polarisation beyond it. The motion and its forces are only those within the cell. By the forces that set off that motion, the phonons' mean energy is 28 meV, and so the Huang–Rhys factor is 51. That makes the band 0.48 eV wide at half its height in the cold, and 0.68 eV at 300 K. The two states' parabolas cross 0.12 eV up, which is the classical barrier to capture without light. Any error in HSE06's gap passes into these energies. This capture is at the level (0/−1), 2.31 eV above the valence-band top and 1.55 eV below the conduction-band bottom. That isn't among the levels above, since the state at a charge of −1 misses being stable by 0.40 eV where it comes nearest. In that state, with one unpaired electron and 51% of the atoms' spin on one S and one O, it has 3 Bi at 2.60 to 2.92 Å and 2 O at 2.66 to 2.97 Å, where O had 3 Bi at 2.16 to 2.34 Å and 2 O at 2.63 to 2.77 Å, and lies 0.8 Å off the site, and one O atom has moved 2.3 Å towards the defect's site.", "At a charge of +4 at least one starting structure didn't settle, or rearranged the whole cell, and is left out. The spin isn't settled, since with no unpaired electrons the charge of +4 lies only about 0.01 eV higher than with two.", "No charge more positive than +4 was calculated, though it may reach one, so a level may be missing, and the formation energy too high. Each charge's spin was chosen at a k-point that splits degenerate levels, and in PBEsol unless another came close there, so a higher one may be the true one. An electron that might trap itself beside it wasn't sought. Only the nearest neighbours are listed, so longer bonds may be left out.", "The remaining notes are on the crystal's structure and ground state.", "The ground state's band edges weren't searched for again with spin–orbit coupling, so its gap with that may be too wide.", "Without spin–orbit coupling, a wide gap in r²SCAN of an oxide of Bi is typically within about 10% of the measured edge of absorption."]}, "run_times": {"this_property": ["Our DFT code, r²SCAN single point (55 atoms, 60 k-points): 39 s on 16 vCPUs (AMD EPYC).", "Our DFT code, HSE06 single point with band energies (55 atoms, 15 k-points, bands at 3 k-points): 7.6 min on 32 vCPUs (AMD EPYC).", "Our DFT code, r²SCAN single point with band energies (55 atoms, 25 k-points, bands at 4 k-points): 28 s on 16 vCPUs (AMD EPYC).", "Our DFT code, r²SCAN DFPT Γ-point phonons, permittivity and Born charges with their ground state (55 atoms, 15 k-points, further k-points of its own for the field's response): 10 min on 16 vCPUs (AMD EPYC).", "Our DFT code, r²SCAN DFPT Γ-point phonons with their ground state (55 atoms, 60 k-points): 51 min on 16 vCPUs (AMD EPYC).", "pydefect, finite-size charge corrections, 33 runs: 2 to 5 s each on 4 vCPUs, summing to 83 s.", "Its runs, timed or not, include those on the perfect crystal, and any on an element, but not those behind its hull of competing phases."]}}